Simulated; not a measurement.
{"formula": "Mo2O4(PO4)", "space_group": "P2_12_12_1", "property": "orbital make-up of the electronic states", "method": {"name": "r²SCAN+U (U = 2.7 eV on Mo), with Löwdin's projections of the states", "program": "our DFT code", "known_error": "In our tests on eleven compounds of Cr to Ni, VASP's U, which acts on other orbitals than our DFT code's, gave the d states 1 to 9 points more of the valence edge, in one made the lowest empty state another band's, and moved the d states' centre up by up to 0.4 eV and the anion's p down by up to 0.6 in the five where those were compared, while another choice of orbitals often changes a share by 10 to 60% of itself."}, "notes": ["Our DFT code projects the states on free atoms' orbitals, made orthogonal by Löwdin's method, and our own script averages over energy, so counts and shares are approximate.", "A shell's centre is the mean energy of the middle 80% of its filled states, over all its element's atoms, and its marks are the means around their 10% and 90% points. Its count includes its share of the bonds, so a formally empty shell has one too.", "What a shell has below the lowest energy that is counted, as in the 2s bands of N, O and F, is left out, so its count can be short.", "Energies are from the Fermi level, and states are counted down to −12 eV. A shell may have gaps between its marks, so its centre is a mean and needn't be a level. Weight in a distant band can pull a mark far out, and the centre too.", "The U lowers the filled states of the shell that it acts on and raises the empty ones, so these figures depend on its size.", "Densities of states are of both spins, and are converged to about 5%, except beside narrow peaks and in dips. Those at the Fermi level are averaged over about 0.1 eV, so beside a steep edge they take in its tail.", "The rest of the states lies in shells that aren't named, such as most elements' outer s, or in no orbital, as between the atoms. Most metals' empty p shells aren't projected on, so their neighbours' counts and shares take in part of that weight.", "The remaining notes are on the crystal's structure and ground state.", "r²SCAN+U can choose the wrong magnetic order, or give one to a crystal that really has none.", "A U can give moments to a compound with one d electron that really has none, as it does the metal SrVO₃, and VO₂, whose ions really pair."], "caution": "The crystal's structure or ground state is in some doubt; see the notes after the results.", "values": {"filled_shells": {"Mo 4d": {"electrons_per_atom": 3.4, "centre_eV": -5.66, "lower_mark_eV": -8.3, "upper_mark_eV": -1.9}, "P 3p": {"electrons_per_atom": 1.0, "centre_eV": -6.6, "lower_mark_eV": -8.3, "upper_mark_eV": -3.6}, "O 2p": {"electrons_per_atom": 4.8, "centre_eV": -4.35, "lower_mark_eV": -7.7, "upper_mark_eV": -2.0}}, "states_at_the_fermi_level_per_eV_per_atom": 0.068, "mean_states_per_eV_per_atom_in_ranges_from_the_fermi_level": {"−1.5 to 0 eV": 0.061, "−0.3 to 0 eV": 0.075, "0 to 0.3 eV": 0.081, "0 to 1.5 eV": 0.2}, "shares_at_the_fermi_level_percent": {"Mo 4d": 62, "O 2p": 35, "P 3p": 1, "the rest": 3}, "states_at_the_fermi_level_per_eV_per_atom_of_its_element": {"Mo 4d": 0.23, "P 3p": 0.004, "O 2p": 0.033}}, "structure": {"cell": {"a": 5.272, "b": 6.573, "c": 17.362}, "sites": [["Mo", "4a", 0.2391, 0.0903, 0.0444], ["Mo", "4a", 0.2423, 0.7441, 0.8733], ["P", "4a", 0.2278, 0.4519, 0.1882], ["O", "4a", 0.0227, 0.8951, 0.099], ["O", "4a", 0.0308, 0.5557, 0.9146], ["O", "4a", 0.0351, 0.0476, 0.3195], ["O", "4a", 0.0463, 0.7251, 0.4937], ["O", "4a", 0.0646, 0.4009, 0.6634], ["O", "4a", 0.2281, 0.6057, 0.7723], ["O", "4a", 0.2402, 0.2585, 0.1388], ["O", "4a", 0.244, 0.9083, 0.9589]], "relaxed_in": "r²SCAN+U (U = 2.7 eV on Mo)", "starting_structure": "a calculated one from the Materials Project"}, "ground_state": {"method": "r²SCAN+U", "program": "our DFT code", "energy_above_hull_meV_per_atom": 22, "magnetic_order": "ferromagnetic", "kind_of_order_is_decided_in_this_method": false}, "notes_on_the_results": {"notes": ["Within 1.5 eV of the Fermi level the density of states, per eV and atom and averaged over about 0.1 eV, is highest (0.41) at the upper end of that range. Unaveraged, it is under 0.002, as in a gap or a very light band, from about −1.49 to −1.09 eV.", "The remaining notes are on the crystal's structure and ground state.", "The crystal's relaxation began in space group P2_1 with 44 atoms in the primitive cell, and ended within 0.03 Å of the higher symmetry of space group P2_12_12_1.", "The magnetic order is undecided, since the lowest states are too close to rank with confidence.", "The electrons with a U may settle in several states, and this is the lowest that a search found in this cell.", "The ground state's Fermi level lies about 1.1 eV above a gap of about 0.4 eV, with 4 electrons between them for every 44 atoms.", "The crystal comes out as a metal with its U, which suits insulators: a U favours moments, and an order of charges or orbitals that would open a gap can be missed."]}, "run_times": {"this_property": ["Our DFT code, r²SCAN+U single point with density of states (44 atoms, 126 k-points, 520-point k-mesh for the density of states, spin-polarised): 14 min on 16 vCPUs (AMD EPYC)."]}}